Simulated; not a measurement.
{"material": "amorphous Ti₈₈Al₁₂ oxide", "nominal_atomic_percent": {"Al": 4.08, "O": 65.99, "Ti": 29.93}, "how_its_cells_were_made": "The learned potential PET-MAD-S 1.6 cooled 6 melts of about 100 atoms (starting temperature 2800 to 3300 K) at 61 to 72 K/ps, with its pressure corrected to DFT's, to 45% of their starting temperature, and then to 300 K in a few ps. VASP, in r²SCAN+rVV10 without spin, then relaxed each glass's atoms and volume at 0 K. Springs kept the hot anions from pairing. So fast a quench leaves more disorder than a real glass has, and the composition may really crystallise or unmix.", "cells": 6, "density": {"method": "The volume that VASP's r²SCAN+rVV10 gave after the learned potential's quench.", "known_error": "It was 4% from the measured density (root mean square) in 45 oxide glasses and dense films.", "g_per_cm3": 3.82}, "thermal_conductivity": {"method": "Calculated by the harmonic theory of Allen and Feldman, in r²SCAN+rVV10 without spin, by our plane-wave PAW DFT code. That relaxed each cell's atoms again at its volume, to 0.003 eV/Å, and found its force constants by perturbation theory, at 500 eV and Γ. They were interpolated to 4×4×4 wavevectors, with the long-ranged forces of the Born charges. A mode's diffusivity sums its couplings to the others by the heat flux, and we gave that sum's delta function a Gaussian's standard deviation of 1.3 meV, which is four spacings of the lower half of the modes. The modes have Bose–Einstein statistics, and the structure is frozen at every temperature. Anharmonicity, the long free paths of sound waves, any electrons' heat and a film's interfaces are left out.", "known_error": "It usually reads low, and it failed its check on films. For about 55 bulk oxide glasses at room temperature, it gave a median 0.8 of the measured value, and 0.65 to 1.1 for eight in ten. About a quarter of those were measured as diffusivities, which we multiplied by our own heat capacities. For 19 oxide and nitride films the median was 0.8 too, but that range was 0.5 to 1.6, and it predicted the changes between one laboratory's films no better than assuming none. In–Zn and In–Ga–Zn oxides read 0.45 to 0.75, and no oxide of Hf or Zr could be checked. Other temperatures are nearly unchecked, and the cold values can be much lower still, as Si₃N₄'s was at 100 K.", "numerical_tests": "In tests on three to fourteen oxide cells each, other k-points, a higher cutoff or HSE06 moved the value at 300 K by under 2%. Twice the atoms moved Al₂O₃'s by 2%, and SiO₂'s by −1 ± 8%. VASP's force constants, with our own sum, agreed within 3% in two cells.", "cautions": ["Some of these results are doubtful; see the notes after them."], "at_300_k_w_per_m_k": 1.24, "its_standard_error_over_the_cells": 0.01, "by_cell_at_300_k_w_per_m_k": {"1": 1.21, "2": 1.28, "3": 1.24, "4": 1.2, "5": 1.23, "6": 1.27}, "thermal_diffusivity_at_300_k_mm2_per_s": 0.472, "by_temperature_w_per_m_k": {"100 K": 0.539, "150 K": 0.805, "200 K": 0.999, "250 K": 1.14, "300 K": 1.24, "400 K": 1.37, "500 K": 1.44, "600 K": 1.48}, "notes_on_the_results": {"cautions": ["In cells 1, 4 and 6, some interpolated modes away from Γ are imaginary, and are left out."]}}, "minimum_thermal_conductivity": {"method": "Cahill and Pohl's formula, for comparison, with the speeds of sound from Voigt's averages of VASP's r²SCAN+rVV10 elastic constants. For those a learned potential proposed how the ions follow a strain.", "known_error": "For about 75 oxides and nitrides, the value at 300 K was a median 1.0 times the measured one, and 0.7 to 1.6 for eight in ten. Such cells' Young's moduli average about a fifth under the measured ones, so the speeds are probably a tenth low.", "longitudinal_and_transverse_speeds_km_per_s": [6.46, 3.49], "at_300_k_w_per_m_k": 1.2, "at_high_temperature_w_per_m_k": 1.5}, "thermodynamics": {"method": "Our harmonic sums over the same r²SCAN+rVV10 modes of our DFT code, at constant volume.", "known_error": "They weren't checked against measurements. They leave out anharmonicity, expansion, the glass transition and the configurational entropy.", "heat_capacity_j_per_g_k": {"100 K": 0.236, "150 K": 0.392, "200 K": 0.519, "250 K": 0.615, "300 K": 0.688, "400 K": 0.782, "500 K": 0.836, "600 K": 0.87}, "vibrational_entropy_at_300_k_j_per_k_and_mole_of_atoms": 16.5, "zero_point_energy_mev_per_atom": 76.5}, "vibrations": {"method": "Our sums over the same harmonic r²SCAN+rVV10 modes and Allen–Feldman diffusivities of our DFT code, with the cells pooled. A participation ratio is 1 where all atoms share a mode's energy equally.", "known_error": "They weren't checked against measurements. In four cells of various glasses, VASP's wavenumbers agreed within about 5 cm⁻¹ (root mean square). So small a cell describes the lowest band poorly, and overstates a localised mode's participation ratio.", "columns": ["per cent of the modes", "their mean diffusivity in mm²/s", "per cent of the conductivity at 300 K", "their mean participation ratio at Γ", "per cent of the infrared intensity at Γ, by the Born charges of every cell"], "by_wavenumber_per_cm": {"0 to 100": [4.3, 0.96, 12.1, 0.34, 0.7], "100 to 200": [14.6, 0.585, 24.1, 0.44, 4.6], "200 to 300": [17.6, 0.502, 23.3, 0.47, 14.1], "300 to 400": [15.8, 0.434, 16.1, 0.49, 18.5], "400 to 500": [14.8, 0.357, 10.8, 0.44, 23.1], "500 to 600": [12.8, 0.313, 6.9, 0.41, 17.3], "600 to 700": [8.1, 0.268, 3.1, 0.34, 11.4], "700 to 800": [5.4, 0.336, 2.0, 0.3, 5.3], "800 to 900": [4.8, 0.332, 1.4, 0.21, 3.4], "900 to 1000": [1.7, 0.238, 0.3, 0.1, 1.4], "1000 to 1100": [0.1, 0.11, 0.0, 0.02, 0.2]}}, "dielectric_response": {"method": "Perturbation theory in r²SCAN+rVV10 by our DFT code, on a shifted 2×2×2 mesh, with the ions' part from the harmonic modes at Γ. One soft mode can dominate that part in a cell, so these are medians over every cell.", "known_error": "These weren't themselves checked against measurements. In 356 oxide cells both constants were a median 2% above those of a method in VASP, whose static constant erred by about 25% against measured oxides. That one was 1.6 to 1.8 times too high for five of nine films with much La or Zr, and only 0.4 to 0.6 of the four highest measured constants, those of Nb₂O₅, SrTa₂O₆, LaLuO₃ and a bismuth borate.", "electronic_dielectric_constant": 5.3, "static_dielectric_constant": 28.7, "mean_born_charges_e": {"Al": 3.34, "O": -2.57, "Ti": 5.2}}, "run_times": ["r²SCAN+rVV10 relaxation, perturbation theory with a field and Allen–Feldman sums in our DFT code, 6 runs (100 atoms): 441 to 628 s each on 16 vCPUs (AMD EPYC)."]}